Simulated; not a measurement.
{"formula": "Ta2VRh", "space_group": "Ama2", "property": "optical response and colour of a metal", "method": {"name": "r²SCAN", "program": "dft", "known_error": "In our tests on 21 metals, its reflectance near 633 nm missed the measured one by 4 percentage points in the median, but by 19 to 28 in copper, TiN and AuAl₂, and in an earlier test by 38 in VN."}, "notes": ["The spectrum is that of independent particles, without local fields or spin–orbit coupling. The free electrons' damping isn't calculated, but taken as 0.1 eV. The transitions between bands are smeared by 0.1 eV, and their lifetimes, which would smooth peaks and dips, are left out.", "A reflectance is a flat surface's at normal incidence, and the colour is that of its mirror reflection in daylight. They and ε are means over polarisations. The film is free-standing and has that mean ε, and the sunlight is AM1.5G. The sphere is far smaller than the wavelength, and a value for a range is a mean over photon energy.", "The lowest plasmon is taken as the first energy at which ε₁ rises through zero with an ε₂ under 2, or under 5 if that zero is sharp. The strongest peak of energy loss can lie far higher. Over 8 eV ε₁ often grazes zero, so the plasmon can be many eV wide, and another zero could have counted. Its energy hasn't been tested against measurement."], "values": {"unscreened_plasma_energy_of_free_electrons_eV": 3.52, "polarisation_of_plasmon_and_onset": "none, as they are those of the mean ε", "lowest_plasmon_eV": 10.68, "interband_onset_eV": null, "reflectance_percent": {"450 nm": 64, "550 nm": 69, "633 nm": 67, "650 nm": 66}, "permittivity_at_633_nm": {"ε1": -4.3, "ε2": 42}, "interband_ε2": {"0.5 eV": 99, "0.75 eV": 74, "1 eV": 53, "1.25 eV": 49, "1.5 eV": 50, "2 eV": 42, "3 eV": 15, "5 eV": 13}, "plasmonic_quality_−ε1/ε2_at_633_nm": 0.1, "colour_CIELAB": {"L*": 86, "a*": -3, "b*": 3, "C*": 4}, "sunlight_absorbed_by_an_opaque_piece_percent": 34, "daylight_through_a_10_nm_film_percent": 11, "width_of_hyperbolic_range_eV": 0.0, "absorption_of_a_small_sphere_in_water_um2_per_um3": {"400 to 700 nm": 11, "700 to 1350 nm": 2.8}, "mean_interband_ε2_from_800_to_2500_nm": 62}, "structure": {"cell": {"a": 5.082, "b": 7.075, "c": 7.044}, "sites": [["Ta", "4a", 0, 0, 0], ["Ta", "4b", 0.25, 0.1245, 0.382], ["V", "4b", 0.25, 0.3745, 0.1314], ["Rh", "4b", 0.25, 0.2497, 0.754]], "relaxed_in": "r²SCAN", "starting_structure": "a calculated one from the Open Quantum Materials Database"}, "ground_state": {"method": "r²SCAN", "program": "dft", "energy_above_hull_meV_per_atom": 34, "magnetic_order": "none"}, "notes_on_the_results": {"notes": ["The free electrons' plasma energy is 3.52 eV (3.6 along a, 3.5 along b and 3.5 along c). The mean ε₁ first rises through zero at 0.31 eV, but with an ε₂ of 129 that is too damped to count as a plasmon. The lowest zero that is sharp, or has little loss, is the plasmon at 10.68 eV.", "Up to 8 eV, the mean ε₂ of the transitions between bands has a local peak of 102 at 0.4 eV. It is already over 1 at 0.3 eV, the lowest energy that is looked at, so no onset is given. A clear window, in which it stays under 1 just above the plasmon, is looked for only where the plasmon lies under 5 eV.", "The absorption of a small sphere of it in water has no strong, clear peak between 0.5 and 5 eV, but rises to 42 μm² per μm³ by 5 eV. The sphere's plasmon needs ε₁ near −3.5 and a small ε₂.", "From 4.59 eV to 4.93 eV, ε₁ is negative for one polarisation and positive for another, and that is the widest of several such stretches. But to count as hyperbolic it has to be larger in size than ε₂ in both, and no such range is 0.05 eV wide. Within that stretch it comes nearest at 4.76 eV, where ε is −2.5 + 14i along a, −1.1 + 12i along b and 0.46 + 12i along c."]}, "run_times": {"this_property": ["r²SCAN single point with independent-particle optics (8 atoms, 432 k-points, 136 bands, k·p interpolation between the k-points): 4.0 min on 4 vCPUs (Intel Xeon)."]}}